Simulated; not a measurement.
{"formula": "Ti3CTe3", "space_group": "P2_1/m", "property": "electric field gradients and quadrupole couplings", "method": {"name": "r²SCAN+rVV10", "program": "dft", "known_error": "In our tests on 74 crystals, 83 quadrupole couplings of various elements lay typically 10% from the measured ones, and within 25% four times in five, though small ones can be far off."}, "notes": ["The gradients are for atoms at rest. Vzz is the tensor's principal value of largest size. A coupling is the size of eQVzz/h, for the isotope's tabulated quadrupole moment Q (Stone, IAEA, INDC(NDS)-0833, 2021). A site's number counts its element's sites in the structure's order.", "Spin–orbit coupling is left out, which can move the gradients at and beside Te. In our tests it moved some heavy elements' by next to nothing, and Bi's in Bi₂Se₃ by over half."], "caution": "Some of these results are doubtful; see the notes after them.", "values": {"sites": {"Ti1": {"Vzz_1e21_V_per_m2": -2.62, "asymmetry": 0.27, "Vzz_axis": "at 15° to its shortest bond (to C)", "isotope": "49Ti", "quadrupole_coupling_size_MHz": 15.6, "highest_NQR_line_MHz": 3.33}, "Ti2": {"Vzz_1e21_V_per_m2": -2.24, "asymmetry": 0.88, "Vzz_axis": "at 72° to its shortest bond (to C)", "isotope": "49Ti", "quadrupole_coupling_size_MHz": 13.4, "highest_NQR_line_MHz": 2.63}, "Ti3": {"Vzz_1e21_V_per_m2": -3.0, "asymmetry": 0.45, "Vzz_axis": "at 85° to its shortest bond (to C)", "isotope": "49Ti", "quadrupole_coupling_size_MHz": 17.9, "highest_NQR_line_MHz": 3.76}, "C": {"Vzz_1e21_V_per_m2": -0.74, "asymmetry": 0.3}, "Te1": {"Vzz_1e21_V_per_m2": -20.5, "asymmetry": 0.12}, "Te2": {"Vzz_1e21_V_per_m2": -14.0, "asymmetry": 0.47}, "Te3": {"Vzz_1e21_V_per_m2": 18.5, "asymmetry": 0.42}}}, "structure": {"cell": {"a": 7.666, "b": 3.443, "c": 10.844, "beta": 92.51}, "sites": [["Ti", "2e", 0.0847, 0.25, 0.4072], ["Ti", "2e", 0.1122, 0.25, 0.7997], ["Ti", "2e", 0.7143, 0.25, 0.387], ["C", "2e", 0.1103, 0.25, 0.6072], ["Te", "2e", 0.1388, 0.25, 0.1397], ["Te", "2e", 0.6213, 0.25, 0.6207], ["Te", "2e", 0.6244, 0.25, 0.1377]], "relaxed_in": "r²SCAN+rVV10", "starting_structure": "a calculated one from the Alexandria database"}, "ground_state": {"method": "r²SCAN+rVV10", "program": "dft", "energy_above_hull_meV_per_atom": 84, "magnetic_order": "none"}, "notes_on_the_results": {"notes": ["At C, Te1, Te2 and Te3, a coarser mesh of k-points may change the gradient by up to a quarter, or by 0.04 × 10²¹ V/m² where it is small.", "Where the asymmetry is near 1, Vzz's sign and axis say little."]}, "run_times": {"this_property": ["r²SCAN+rVV10 single point with electric field gradients, 2 runs (14 atoms): 25 s (330 k-points) and 47 s (660 k-points) on 16 vCPUs (Intel Xeon)."]}}